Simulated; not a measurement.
{"formula": "PbBi6Te10", "space_group": "R-3m", "property": "orbital make-up of the electronic states", "method": {"name": "r²SCAN+rVV10, with Löwdin's projections of the states", "program": "our DFT code", "known_error": "In our tests on 61 crystals, our DFT code and VASP agreed within 0.05 eV on a centre and 1 point on a share nine times in ten, but another choice of orbitals often changes a share by 10 to 60% of itself, and typically moves a centre by 0.1 eV, or by 0.3 for an early metal's d and 0.7 for a metal's p."}, "notes": ["Our DFT code projects the states on free atoms' orbitals, made orthogonal by Löwdin's method, and our own script averages over energy, so counts and shares are approximate.", "A shell's centre is the mean energy of the middle 80% of its filled states, over all its element's atoms, and its marks are the means around their 10% and 90% points. Its count includes its share of the bonds, so a formally empty shell has one too.", "Energies are from the valence-band top, and states are counted down to −17 eV. A shell may have gaps between its marks, so its centre is a mean and needn't be a level. Weight in a distant band can pull a mark far out, and the centre too.", "The shares of the highest filled and the lowest empty state are means over any states that are degenerate with them. Those within 0.3 eV can differ, since a flatter band nearby can outweigh that state.", "The rest of the states lies in shells that aren't named, such as most elements' outer s, or in no orbital, as between the atoms.", "These states are calculated without spin–orbit coupling, which would split Bi 6p, Pb 6p and Te 5p, and could mix or swap the make-up of the band edges.", "The remaining notes are on the crystal's structure and ground state.", "The ground state's band edges weren't searched for again with spin–orbit coupling, so its gap with that may be too wide. The ground state's two gaps alone don't show whether spin–orbit coupling has inverted the bands.", "Without spin–orbit coupling, the gap in r²SCAN+rVV10 of a compound of Pb, Bi or Po can be far wider than the real one, as it is in PbTe and Bi₂Te₃.", "With spin–orbit coupling a gap in r²SCAN+rVV10 is usually too narrow, unless the bands are inverted, so it needn't be nearer the real one than the gap without."], "structure": {"cell": {"a": 4.415, "c": 105.404}, "sites": [["Pb", "3a", 0, 0, 0], ["Bi", "6c", 0, 0, 0.2353], ["Bi", "6c", 0, 0, 0.2954], ["Bi", "6c", 0, 0, 0.47], ["Te", "6c", 0, 0, 0.054], ["Te", "6c", 0, 0, 0.1173], ["Te", "6c", 0, 0, 0.1806], ["Te", "6c", 0, 0, 0.3519], ["Te", "6c", 0, 0, 0.4153]], "relaxed_in": "r²SCAN+rVV10", "starting_structure": "a calculated one from the Materials Project"}, "values": {"filled_shells": {"Pb 6s": {"electrons_per_atom": 1.9, "centre_eV": -7.73, "lower_mark_eV": -10.5, "upper_mark_eV": -2.1}, "Pb 6p": {"electrons_per_atom": 1.8, "centre_eV": null, "lower_mark_eV": null, "upper_mark_eV": -1.4}, "Bi 6s": {"electrons_per_atom": 2.0, "centre_eV": -10.88, "lower_mark_eV": -12.9, "upper_mark_eV": -4.8}, "Bi 6p": {"electrons_per_atom": 2.6, "centre_eV": null, "lower_mark_eV": null, "upper_mark_eV": -1.8}, "Te 5s": {"electrons_per_atom": 1.9, "centre_eV": -10.78, "lower_mark_eV": -12.5, "upper_mark_eV": -7.6}, "Te 5p": {"electrons_per_atom": 4.3, "centre_eV": -2.28, "lower_mark_eV": -4.9, "upper_mark_eV": -0.7}}, "shares_within_0.3_eV_of_the_valence_band_top_percent": {"Te 5p": 80, "Bi 6s": 7, "Bi 6p": 7, "Te 5s": 2, "Pb 6s": 1, "the rest": 2}, "shares_within_0.3_eV_of_the_conduction_band_bottom_percent": {"Bi 6p": 65, "Te 5p": 18, "Te 5s": 11, "Pb 6p": 2, "Bi 6s": 1, "the rest": 4}, "shares_of_the_highest_filled_state_percent": {"Te 5p": 83, "Bi 6s": 11, "Bi 6p": 1, "Te 5s": 1, "Pb 6s": 1, "the rest": 3}, "shares_of_the_lowest_empty_state_percent": {"Bi 6p": 66, "Te 5s": 19, "Te 5p": 9, "Pb 6p": 2, "Bi 6s": 1, "the rest": 4}}, "ground_state": {"method": "r²SCAN+rVV10", "program": "our DFT code", "energy_above_hull_meV_per_atom": 0, "magnetic_order": "none"}, "notes_on_the_results": {"notes": ["Part of Pb 6p lies far down, among the s bands, which pull its lower mark down to −10.7 eV, and can pull its centre too, which comes out at −3.57 eV, so neither is given as a value.", "Part of Bi 6p lies far down, among the s bands, which pull its lower mark down to −9.0 eV, and can pull its centre too, which comes out at −3.59 eV, so neither is given as a value."]}, "run_times": {"this_property": ["Our DFT code, r²SCAN+rVV10 single point with density of states (17 atoms, 8×8×8 k-mesh, 15×15×15 k-mesh for the density of states): 5.4 min on 16 vCPUs (AMD EPYC)."]}}